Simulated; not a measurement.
{"formula": "SrWON2", "space_group": "Pca2_1", "property": "effective masses", "method": {"name": "r²SCAN without spin–orbit coupling or phonons, as the bare bands' conductivity masses, averaged over each edge's carriers at 300 K", "program": "The DFT code and BoltzTraP2 26.3.1", "known_error": "In our tests against HSE06 with spin–orbit coupling, r²SCAN's mean masses were 8% off for the electrons of 12 semiconductors and 13% off for the holes of nine, which were mostly too light."}, "notes": ["A carrier's mass is the harmonic mean over directions.", "The distance to the next band is the least at one k-point, among the states within 0.1 eV of the edge.", "Spin–orbit coupling on its heavy atoms can change the masses markedly.", "The remaining notes are on the crystal's structure and ground state.", "The gap in r²SCAN is typically 20 to 30% too narrow, by our tests."], "structure": {"cell": {"a": 5.558, "b": 5.577, "c": 8.393}, "sites": [["Sr", "4a", 0.2424, 0.2456, 0], ["W", "4a", 0.2363, 0.7381, 0.2396], ["O", "4a", 0.0441, 0.032, 0.2762], ["N", "4a", 0.0088, 0.4811, 0.7685], ["N", "4a", 0.2477, 0.7599, 0.0267]], "relaxed_in": "r²SCAN", "starting_structure": "a calculated one from the Open Quantum Materials Database"}, "values": {"electron_mass_mₑ": 0.82, "electron_masses_by_direction_mₑ": {"along a": 0.38, "along b": 1.1, "along c": 7.3}, "electron_density_of_states_mass_mₑ": 1.4, "effective_density_of_conduction_states_at_300_K_per_cm3": 4e+19, "conduction_bottom_at": "Γ", "distance_to_the_next_conduction_band_eV": 0.0, "hole_mass_mₑ": 1.6, "hole_masses_by_direction_mₑ": {"along c": 0.78, "along a": 3.1, "along b": 3.4}, "hole_density_of_states_mass_mₑ": 6.1, "effective_density_of_valence_states_at_300_K_per_cm3": 3.8e+20, "valence_top_at": "Γ", "distance_to_the_next_valence_band_eV": 0.0}, "ground_state": {"method": "r²SCAN", "program": "dft", "energy_above_hull_meV_per_atom": 6, "magnetic_order": "none"}, "notes_on_the_results": {"notes": ["The remaining notes are on the crystal's structure and ground state.", "The crystal lies 6 meV per atom above another structure of this formula, one from OQMD in space group P1."]}, "run_times": {"this_property": ["r²SCAN single point with band energies, 6 runs (20 atoms, 36 k-points): from 13 s (bands at 48 k-points) to 54 s (bands at 320 k-points) on 16 vCPUs (AMD EPYC), summing to 2.8 min.", "BoltzTraP2, band interpolation and Boltzmann transport (20 atoms, 6 bands, 773 irreducible k-points): 17 s on 4 vCPUs (Intel Xeon).", "Together these used 45 vCPU-minutes."]}}